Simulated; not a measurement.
{"fragment": "CO2", "formula": "CO2", "face": "β-Mo₂N(001)", "about": "Part of a network of reactions for the thermal atomic layer deposition of Mo2N on itself. The slab was cut from the crystal at rev-vdW-DF2's lattice (a = 4.244, c = 7.987 Å), and is 10.3 Å thick, with its lowest 67% of atoms held and Mo and N outermost. In rev-vdW-DF2 it had the lowest surface energy of 12 endings with the film's own formula, of 8 low-index faces that aren't polar, each in its smallest cell. In rev-vdW-DF2's tests of this slab with Cl, CO and an adatom, a finer k-mesh than the energies' moved an energy of adsorption by up to 0.03 eV (1.3%), a wider cell (where the site was the same) by 0.01 eV (0.4%), and more held layers by 0.01 eV (0.6%), where the percentages are of those energies' mean size. In rev-vdW-DF2 3.5% of the bulk crystal's phonon modes are imaginary, down to 125i cm⁻¹, so it may distort, though this slab didn't. By that functional's static energies this ending would take up more N wherever the film is stable, so a lone fragment here binds to a face that would probably be partly covered. Vibrations are taken on a rigid slab, so by the reduced mass the stretch of a bond to one of its N, other than H's, can be a quarter or more too low. The film is taken to be this form of the crystal, though it may grow in another, or be amorphous.", "method": "Plane-wave PAW DFT. rev-vdW-DF2 made the structures and vibrations, from starts that learned potentials proposed, and r²SCAN+rVV10, optB88-vdW and RPBE are single points on those structures. optB88-vdW is close kin to rev-vdW-DF2, so their agreement shows little, and RPBE has no dispersion, so it binds large fragments too weakly. A star marks what is adsorbed. Each fragment is alone in its cell on a clean face, where a film that grows is crowded and rough. Energies are electronic, with no zero-point energy unless they say so. The slab is Mo72N36, with its lowest 72 atoms held, in a cell of 1.08 nm² by 25 Å, with a dipole correction. Its k-mesh is 2×2 shifted for structures and 3×3 shifted for energies, which are extrapolated from a Gaussian smearing of 0.2 eV. Each energy had a search for lower electronic states. rev-vdW-DF2's also tested for a magnet, and the other methods have spin only where it found one. Free molecules and solids were relaxed in rev-vdW-DF2 too, in cells and meshes of their own, and each method has one cutoff for them and the slab. Atoms count as bonded within 1.22 times the sum of their covalent radii plus 0.1 Å, and hollows of different stacking aren't told apart. Wavenumbers are with the slab held still, so by the reduced mass the stretch of a bond to one of its atoms is too low, by up to about half where that atom is much the lighter.", "search": "The learned potential PET-MAD relaxed 112 starts, which were made by docking it at random sites. It then tried 64 changes to the lowest. Another learned potential relaxed 144 more starts. DFT relaxed 5 of the proposed structures.", "known_errors": ["Against 9 binding energies of H, O and small molecules on Ru, Rh and Ir, derived from measurements, the mean absolute error was 0.33 eV (29% of the mean size) in rev-vdW-DF2, 0.49 (43%) in r²SCAN+rVV10, 0.33 (29%) in optB88-vdW and 0.29 (25%) in RPBE. In rev-vdW-DF2, all of them were too strong. RPBE's error is mostly that of NH₃ and two alkanes, which it binds too weakly or not at all. In rev-vdW-DF2, 7 differences between them of over 0.2 eV (0.61 on average) were 25% off, and 100% had the right sign. So rev-vdW-DF2 missed our pass mark (0.2 eV and 25%, with differences under 50% off and 85% right in sign). Trends between faces are barely tested. No measured case had a halogen, a precursor or a large ligand, or was on Mo or a compound.", "A random 75 early fragments were searched again, about three times as hard and from another seed. In rev-vdW-DF2 that found a state over 0.1 eV lower (3% of a mean formation energy) in 6 of them, by at most 0.8 eV. The larger ones among them had had about 50 to 65 starts on PET-MAD, where later ones have 112."], "first_starts_that_became_something_else_on_PET-MAD": {"CO* + O*": 1}, "adsorption_energy_eV": {"reaction": "CO2(g) → CO2*", "rev-vdW-DF2": -1.93, "r²SCAN+rVV10": -2.2, "optB88-vdW": -1.94, "RPBE": -0.96, "range": "1.24 eV, 71% of their mean size (0.27 eV without RPBE)", "signs": "agree"}, "formation_energy_eV": {"reaction": "2 H2O(g) + CH4(g) → CO2* + 4 H2(g)", "rev-vdW-DF2": 0.06, "r²SCAN+rVV10": 0.13, "optB88-vdW": -0.07, "RPBE": 1.06, "range": "1.13 eV, 342% of their mean size (0.20 eV without RPBE)", "signs": "differ"}, "desorption": {"about": "Whole, by detailed balance with an ideal gas, assuming that every collision sticks with no barrier, on 15 sites a nm². It may react sooner. The adsorbate's atoms vibrate harmonically on a rigid slab, with imaginary modes and those under 50 cm⁻¹ raised to that, which understates the entropy of what is loosely bound.", "°C": [200, 300, 400], "rev-vdW-DF2_zero_point_change_on_adsorbing_eV": -0.0, "free_energy_of_adsorption_at_10_Pa_eV": {"rev-vdW-DF2": [-0.73, -0.48, -0.23], "r²SCAN+rVV10": [-1.01, -0.76, -0.51], "optB88-vdW": [-0.75, -0.49, -0.25], "RPBE": [0.24, 0.49, 0.74]}, "log10_rate_constant_per_s": {"rev-vdW-DF2": [-3.7, -0.2, 2.3], "r²SCAN+rVV10": [-6.6, -2.6, 0.2], "optB88-vdW": [-3.9, -0.3, 2.2], "RPBE": [6.6, 8.3, 9.5], "range": [13.2, 10.9, 9.3], "range_without_RPBE": [2.9, 2.4, 2.1]}}, "in_rev-vdW-DF2": {"bonded": "O to 1 Mo (×2); C to 3 Mo", "bonds_to_the_slab_Å": {"O1–Mo(s)": [2.09], "C2–Mo(s)": [2.16, 2.59, 2.61], "O3–Mo(s)": [2.09]}, "own_bonds_Å": {"O1–C2": 1.31, "C2–O3": 1.31}, "bader_charge_e": -1.19, "bader_charges_e": {"O1": -1.12, "C2": 1.04, "O3": -1.12}, "work_function_eV": {"clean": 4.15, "with_it": 4.71}, "d_band_centre_of_the_bonded_atoms_when_clean_eV": -0.32, "largest_move_of_a_slab_atom_Å": 0.13, "wavenumbers_cm-1": "119 206 287 359 380 485 741 1104 1216", "poses_and_their_eV_above_it_on_the_structures_mesh": [["O to 1 Mo (×2); C to 3 Mo", 0.0], ["O to 1 Mo; C to 2 Mo; O to 2 Mo", 0.02], ["O to 1 Mo; C to 2 Mo; O to 2 Mo", 0.06], ["O to 1 Mo (×2); C to 1 Mo", 0.46]], "structure_Å": "O1 0.00 0.00 1.67; C2 1.20 -0.38 1.30; O3 1.59 -1.58 1.68; Mo(s) -0.65 0.67 -0.20; Mo(s) 2.22 0.64 -0.31; Mo(s) 2.22 -2.23 -0.20"}, "run_times": ["a search for a fragment's poses with the learned potential PET-MAD (111 atoms): 1,055 s on 16 vCPUs (AMD EPYC).", "relaxations with a learned potential, and not DFT (111 atoms): 18 s on one shared H100.", "rev-vdW-DF2 relaxation of a slab, 6 runs (108 to 111 atoms): 56 to 348 s each on 16 vCPUs (AMD EPYC, Intel Xeon).", "rev-vdW-DF2 single point on a slab, with a search for lower electronic states, 4 runs (108 to 111 atoms): 35 to 840 s each on 16 vCPUs (AMD EPYC, Intel Xeon).", "r²SCAN+rVV10 single point on a slab, with a search for lower electronic states, 2 runs (108 to 111 atoms): 332 to 495 s each on 16 vCPUs (Intel Xeon).", "optB88-vdW single point on a slab, with a search for lower electronic states, 2 runs (108 to 111 atoms): 109 to 247 s each on 16 vCPUs (Intel Xeon).", "RPBE single point on a slab, with a search for lower electronic states, 2 runs (108 to 111 atoms): 65 to 180 s each on 16 vCPUs (AMD EPYC, Intel Xeon).", "rev-vdW-DF2 force constants of an adsorbate by finite differences in the DFT code (111 atoms): 486 s on 16 vCPUs (AMD EPYC)."]}